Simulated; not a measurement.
{"formula": "Rb4Au3Cd", "space_group": "Pmm2", "property": "plasma frequency and Fermi velocity", "method": {"name": "r²SCAN", "program": "The DFT code and BoltzTraP2 26.3.1", "known_error": "In our tests on 28 metals, its plasma frequencies missed the measured ones by 13% in the median and were mostly too high, most of all in the magnets Fe and FeSn, at 1.7 and 2.6 times the measured."}, "notes": ["BoltzTraP2 interpolated the bands from 138 irreducible k-points. The sums over the Fermi surface are at 300 K, without spin–orbit coupling. The plasma frequency is Drude's, unscreened. All electrons are taken to have one mean free path λ, which isn't calculated. Correlations that make electrons heavier are left out."], "values": {"plasma_frequency_eV": 2.57, "rms_fermi_velocity_1e5_m_per_s": 5.84, "resistivity_times_mean_free_path_1e-16_ohm_m2": 45.6, "lowest_plasma_frequency_eV": 1.06, "highest_plasma_frequency_eV": 3.35, "resistivity_times_mean_free_path_along_best_axis_1e-16_ohm_m2": 29.0, "resistivity_times_mean_free_path_along_worst_axis_1e-16_ohm_m2": 209}, "structure": {"cell": {"a": 4.872, "b": 4.937, "c": 12.728}, "sites": [["Rb", "1a", 0, 0, 0], ["Rb", "1b", 0, 0.5, 0.4832], ["Rb", "1c", 0.5, 0, 0.6875], ["Rb", "1d", 0.5, 0.5, 0.22], ["Au", "1a", 0, 0, 0.2856], ["Au", "1b", 0, 0.5, 0.7894], ["Au", "1c", 0.5, 0, 0.4114], ["Cd", "1d", 0.5, 0.5, 0.8968]], "relaxed_in": "r²SCAN", "starting_structure": "a calculated one from the Alexandria database"}, "ground_state": {"method": "r²SCAN", "program": "dft", "energy_above_hull_meV_per_atom": 7, "magnetic_order": "none"}, "notes_on_the_results": {"notes": ["The plasma frequency is 3.35 eV along a, 2.72 along b and 1.06 along c, with a root mean square of 2.57. On their own k-mesh, these sums have 0.28 states per eV and atom at the Fermi level.", "The resistivity times λ is 29.0 × 10⁻¹⁶ Ω m² along a, 37.7 along b and 209 along c, with a harmonic mean of 45.6."]}, "run_times": {"this_property": ["r²SCAN single point with band energies (8 atoms, 168 k-points, bands at 54 k-points): 42 s on 4 vCPUs (Intel Xeon).", "r²SCAN single point with band energies, 2 runs (8 atoms, 168 k-points): 14 s (bands at 138 k-points) and 44 s (bands at 320 k-points) on 16 vCPUs (Intel Xeon).", "BoltzTraP2, band interpolation and Boltzmann transport, 2 runs (8 atoms, 2 bands): 3 s (54 irreducible k-points) and 3 s (138 irreducible k-points) on 4 vCPUs (AMD EPYC).", "Together these used 19 vCPU-minutes."]}}